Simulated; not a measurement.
{"formula": "ZrFe5Si3", "space_group": "P4/mmm", "property": "band gap", "method": {"name": "HSE06, without phonons or spin–orbit coupling", "program": "dft", "known_error": "In our tests HSE06 closed several narrow gaps, of up to 0.3 eV, and an optical one of 0.75 eV. A zero can also be false where the real crystal has a lower symmetry."}, "notes": ["The remaining notes are on the crystal's structure and ground state.", "r²SCAN puts the magnetic metals Cr, Fe and Co too low in energy beside many of their compounds, so one that has been made can seem unstable, most of all where that element is among its competing phases.", "r²SCAN can give a metal moments that are too large, or that the real one lacks, and can choose the wrong order."], "caution": "The crystal's structure or ground state is in some doubt; see the notes after the results.", "structure": {"cell": {"a": 3.662, "c": 8.728}, "sites": [["Zr", "1a", 0, 0, 0], ["Fe", "1d", 0.5, 0.5, 0.5], ["Fe", "4i", 0, 0.5, 0.3021], ["Si", "1b", 0, 0, 0.5], ["Si", "2h", 0.5, 0.5, 0.1337]], "relaxed_in": "r²SCAN", "starting_structure": "a calculated one, made by putting other elements into a structure from the Materials Project or the Crystallography Open Database and relaxing it with the learned potential PET-OMat"}, "values": {"band_gap_eV": 0.0}, "ground_state": {"method": "r²SCAN", "program": "dft", "energy_above_hull_meV_per_atom": 13, "band_gap_eV": 0.0, "magnetic_order": "antiferromagnetic"}, "notes_on_the_results": {"notes": ["The remaining notes are on the crystal's structure and ground state.", "The crystal's relaxation moved far from the starting structure."]}, "run_times": {"this_property": ["HSE06 single point with band energies (18 atoms, 98 k-points, bands at 12 k-points, spin-polarised): 2.2 min on 16 vCPUs (AMD EPYC).", "HSE06 single point (18 atoms, 98 k-points, spin-polarised): 82 s on 16 vCPUs (AMD EPYC).", "Together these used 58 vCPU-minutes."]}}